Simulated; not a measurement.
{"material": "amorphous BeO on SiGe", "family": "amorphous insulators on silicon, germanium and other cubic channels", "design": {"channel": "SiGe", "host": "Be", "guest": null, "share": 0.4, "nitrogen": 0}, "what": "one periodic stack of amorphous BeO and SiGe(001), with two interfaces", "formula": "Be88Ge44O104Si44", "method": "A stack is periodic, with two abrupt interfaces on SiGe(001), and has no native oxide, interlayer, hydrogen or fixed charge. The insulator has just enough extra anions to take the electrons of the faces' cut bonds. The channel is an unstrained, ordered cell of eight atoms, and not a random alloy. The insulator was melted and quenched between the faces by the learned potential PET-MAD, with every mass set to 25 u, under restraints that keep the channel whole, its back bonds free of anions, the anions apart and the film unpolarised. Then r²SCAN relaxed it for up to about eight steps at one k-point, with the channel's inner planes held, and lined up the two sides by the potentials at their atoms. The insulator's edges are medians over 6 cells of the glass alone, which PET-MAD quenched and r²SCAN relaxed. They are from PBE0 with 1/ε∞ of exact exchange, in one snapshot of PET-MAD's zero-point and 300 K vibrations. The channel's edges are HSE06's at r²SCAN's lattice, with the valence edge raised as spin–orbit coupling raises r²SCAN's. The code is our DFT code, but for the channel's lattice and spin–orbit shift and the glass's ε∞, which are VASP's.", "check_against_measurements": {"summary": "This method failed its check, against internal photoemission from one group on 12 channels and photoemission from seven groups on silicon. Between channels, a change in the insulator's conduction edge over the channel's valence edge was 0.68 eV off (root mean square), where 0.5 was allowed and predicting no change gives 0.70. A change of insulator was 0.69 eV off for electrons, against 0.64, and 0.87 for holes, against 0.92. Without silica, both were about twice as far off as predicting no change. Against internal photoemission, the conduction edges of insulators other than silica lay 0.5 eV too low on silicon, on average, and 0.5 eV too high on germanium. Barriers for holes were 0.7 eV too high on average, and Al₂O₃'s and HfO₂'s on silicon 0.9 to 2.3 eV too high. Nine of the alloy channels weren't compared, SiGe among them. The channel's gap, which the barrier for electrons subtracts, is unchecked, as are the density, the permittivity and the bonds.", "properties": {}}, "caveats": ["The potential feels no long-range field, and it sets where the ions near the interface end up, and so the interface's dipole. Melting eight pairs again in r²SCAN moved their mean barriers by up to 0.7 eV, and the standard errors leave that out.", "A stack has a gap if r²SCAN gives it over 0.3 eV at its one k-point. The others are averaged in, and the mean is unsound if they are the majority.", "By our own rule, a cell is partly crystallised if its cations' strongest Bragg peak is over half a perfect crystal's. Glassy ones have 0.15 to 0.4 of it, and some lie between.", "The hybrid's gaps of these glasses can miss those of real films by about 2 eV either way. Silica's is 9.9 eV against a measured 8.9 (Afanas'ev and Stesmans, 2000)."], "this_stack": {"electron_barrier_ev": 3.816, "hole_barrier_ev": 3.638, "r2scan_gap_at_one_k_point_ev": 0.978}, "mean_of_all_stacks": {"electron_barrier_ev": 3.646, "hole_barrier_ev": 3.808, "percent_with_a_gap": 80.0}, "partly_crystallised": false, "strongest_bragg_peak_of_the_cations": 0.191, "mean_atom_of_the_channel_faces": {"bonds_to_insulator_anions": 2.0, "bonds_to_insulator_cations": 0.062, "bonds_along_the_face": 0.0, "share_with_under_four_bonds": 0.0}, "largest_force_left_ev_angstrom": 0.087, "quench_ps": 15.0, "structure_from_learned_potential": {"lattice_angstrom": [[11.106, 0.0, 0.0], [0.0, 11.106, 0.0], [0.0, 0.0, 30.579]], "sites_fractional": [["Si", 0.0244, 0.0076, 0.4504], ["Ge", 0.2401, 0.2234, 0.4572], ["Si", 0.033, 0.5249, 0.46], ["Ge", 0.2386, 0.7433, 0.4596], ["Si", 0.5228, 0.0045, 0.4513], ["Ge", 0.7192, 0.2274, 0.4552], ["Si", 0.5165, 0.513, 0.4544], ["Ge", 0.7301, 0.7224, 0.4498], ["Si", 0.1249, 0.3756, 0.4137], ["Ge", 0.3802, 0.1159, 0.4088], ["Si", 0.127, 0.8704, 0.4075], ["Ge", 0.382, 0.6307, 0.4117], ["Si", 0.619, 0.3763, 0.4085], ["Ge", 0.8826, 0.1284, 0.4107], ["Si", 0.6263, 0.8733, 0.4053], ["Ge", 0.8891, 0.616, 0.4103], ["Si", 0.0047, 0.2553, 0.3651], ["Ge", 0.2482, 0.9987, 0.3629], ["Si", 0.0013, 0.7486, 0.3636], ["Ge", 0.2504, 0.5009, 0.3664], ["Si", 0.4999, 0.2485, 0.3637], ["Ge", 0.7538, 0.003, 0.3634], ["Si", 0.5013, 0.75, 0.3628], ["Ge", 0.7505, 0.4989, 0.3642], ["Si", 0.1223, 0.125, 0.3178], ["Ge", 0.3778, 0.375, 0.3178], ["Si", 0.1223, 0.625, 0.3178], ["Ge", 0.3778, 0.875, 0.3178], ["Si", 0.6223, 0.125, 0.3178], ["Ge", 0.8778, 0.375, 0.3178], ["Si", 0.6223, 0.625, 0.3178], ["Ge", 0.8778, 0.875, 0.3178], ["Si", 0.0027, 0.0, 0.2724], ["Ge", 0.2472, 0.25, 0.2724], ["Si", 0.0027, 0.5, 0.2724], ["Ge", 0.2472, 0.75, 0.2724], ["Si", 0.5027, 0.0, 0.2724], ["Ge", 0.7472, 0.25, 0.2724], ["Si", 0.5027, 0.5, 0.2724], ["Ge", 0.7472, 0.75, 0.2724], ["Si", 0.1223, 0.375, 0.227], ["Ge", 0.3778, 0.125, 0.227], ["Si", 0.1223, 0.875, 0.227], ["Ge", 0.3778, 0.625, 0.227], ["Si", 0.6223, 0.375, 0.227], ["Ge", 0.8778, 0.125, 0.227], ["Si", 0.6223, 0.875, 0.227], ["Ge", 0.8778, 0.625, 0.227], ["Si", 0.0027, 0.25, 0.1816], ["Ge", 0.2472, 0.0, 0.1816], ["Si", 0.0027, 0.75, 0.1816], ["Ge", 0.2472, 0.5, 0.1816], ["Si", 0.5027, 0.25, 0.1816], ["Ge", 0.7472, 0.0, 0.1816], ["Si", 0.5027, 0.75, 0.1816], ["Ge", 0.7472, 0.5, 0.1816], ["Si", 0.1223, 0.125, 0.1362], ["Ge", 0.3778, 0.375, 0.1362], ["Si", 0.1223, 0.625, 0.1362], ["Ge", 0.3778, 0.875, 0.1362], ["Si", 0.6223, 0.125, 0.1362], ["Ge", 0.8778, 0.375, 0.1362], ["Si", 0.6223, 0.625, 0.1362], ["Ge", 0.8778, 0.875, 0.1362], ["Si", 0.0048, 0.003, 0.0913], ["Ge", 0.2511, 0.2449, 0.0901], ["Si", 0.0053, 0.5025, 0.0922], ["Ge", 0.2468, 0.7457, 0.0908], ["Si", 0.5042, 0.0033, 0.091], ["Ge", 0.7505, 0.2485, 0.0876], ["Si", 0.5052, 0.5023, 0.0905], ["Ge", 0.752, 0.7441, 0.0915], ["Si", 0.1261, 0.3788, 0.0491], ["Ge", 0.3906, 0.1322, 0.0421], ["Si", 0.1209, 0.8746, 0.0474], ["Ge", 0.3832, 0.6291, 0.0453], ["Si", 0.63, 0.388, 0.0433], ["Ge", 0.8942, 0.1274, 0.0424], ["Si", 0.6328, 0.8793, 0.0505], ["Ge", 0.8912, 0.6301, 0.0456], ["Si", 0.9916, 0.2859, 0.0008], ["Ge", 0.263, 0.9817, 0.0033], ["Si", 0.9882, 0.7741, 0.9996], ["Ge", 0.2733, 0.476, 0.0026], ["Si", 0.4957, 0.2831, 0.9984], ["Ge", 0.7747, 0.9801, 0.0031], ["Si", 0.4969, 0.7766, 0.0073], ["Ge", 0.7801, 0.4992, 0.9969], ["O", 0.9577, 0.1398, 0.5328], ["O", 0.3635, 0.8728, 0.7782], ["Be", 0.147, 0.163, 0.7746], ["O", 0.4415, 0.565, 0.9091], ["Be", 0.9817, 0.6186, 0.7159], ["Be", 0.6626, 0.8507, 0.6465], ["O", 0.3857, 0.9158, 0.5683], ["O", 0.2113, 0.4981, 0.9483], ["O", 0.7798, 0.9179, 0.8671], ["O", 0.7573, 0.7505, 0.5058], ["O", 0.4957, 0.3465, 0.8028], ["Be", 0.0985, 0.8659, 0.7318], ["O", 0.3798, 0.3644, 0.9861], ["Be", 0.6572, 0.9617, 0.8518], ["Be", 0.5898, 0.2978, 0.7121], ["O", 0.9768, 0.9496, 0.7323], ["O", 0.1561, 0.1054, 0.8882], ["Be", 0.1097, 0.2183, 0.9097], ["Be", 0.4933, 0.6956, 0.92], ["Be", 0.741, 0.9475, 0.7006], ["Be", 0.8707, 0.2462, 0.5357], ["Be", 0.2661, 0.7779, 0.7876], ["Be", 0.6772, 0.0141, 0.5729], ["O", 0.6167, 0.0943, 0.8583], ["O", 0.2271, 0.1698, 0.7316], ["Be", 0.4355, 0.837, 0.5262], ["O", 0.6086, 0.1146, 0.4677], ["Be", 0.2626, 0.9088, 0.5461], ["Be", 0.1791, 0.3642, 0.841], ["Be", 0.8451, 0.3363, 0.612], ["O", 0.8901, 0.3487, 0.5664], ["O", 0.273, 0.4562, 0.6888], ["O", 0.7434, 0.2915, 0.8292], ["Be", 0.2591, 0.9236, 0.6578], ["Be", 0.0863, 0.081, 0.5272], ["O", 0.5053, 0.3034, 0.5553], ["Be", 0.1356, 0.4966, 0.6862], ["Be", 0.3501, 0.5532, 0.7102], ["Be", 0.6279, 0.2392, 0.5484], ["O", 0.5307, 0.737, 0.542], ["O", 0.9445, 0.8778, 0.8183], ["O", 0.2112, 0.9358, 0.7091], ["Be", 0.9145, 0.9752, 0.8639], ["Be", 0.5573, 0.5515, 0.8788], ["O", 0.1304, 0.627, 0.4736], ["O", 0.5632, 0.8705, 0.832], ["Be", 0.9802, 0.2748, 0.6698], ["Be", 0.5931, 0.1606, 0.6297], ["O", 0.7174, 0.4686, 0.785], ["O", 0.6211, 0.4275, 0.8884], ["O", 0.9536, 0.9422, 0.4899], ["Be", 0.7852, 0.212, 0.6782], ["Be", 0.651, 0.4111, 0.6552], ["O", 0.5399, 0.6062, 0.8252], ["Be", 0.9063, 0.1256, 0.8024], ["O", 0.6215, 0.6884, 0.8907], ["O", 0.6435, 0.6463, 0.7455], ["Be", 0.1012, 0.7393, 0.6566], ["Be", 0.4861, 0.9845, 0.6815], ["Be", 0.7243, 0.1818, 0.8605], ["O", 0.083, 0.535, 0.7343], ["O", 0.0371, 0.1372, 0.6795], ["O", 0.0009, 0.9224, 0.9026], ["O", 0.102, 0.3416, 0.8852], ["Be", 0.8827, 0.5594, 0.9037], ["O", 0.5677, 0.253, 0.9535], ["O", 0.4373, 0.6457, 0.692], ["Be", 0.8866, 0.0256, 0.5221], ["Be", 0.4647, 0.7455, 0.6602], ["Be", 0.0943, 0.135, 0.8413], ["O", 0.8561, 0.5562, 0.7115], ["Be", 0.8818, 0.8788, 0.6176], ["Be", 0.7306, 0.5221, 0.7343], ["O", 0.9396, 0.3951, 0.7851], ["Be", 0.6457, 0.6646, 0.5268], ["Be", 0.3547, 0.3517, 0.6771], ["Be", 0.7185, 0.7531, 0.7637], ["Be", 0.359, 0.1512, 0.6343], ["O", 0.0491, 0.7274, 0.9533], ["O", 0.5832, 0.7146, 0.6307], ["O", 0.4781, 0.9233, 0.4895], ["O", 0.404, 0.8747, 0.6544], ["O", 0.6439, 0.2505, 0.6654], ["Be", 0.3466, 0.8754, 0.9397], ["Be", 0.8763, 0.9303, 0.7744], ["Be", 0.7381, 0.6808, 0.9158], ["Be", 0.6598, 0.5925, 0.797], ["O", 0.3906, 0.0398, 0.8387], ["Be", 0.4135, 0.3309, 0.5176], ["O", 0.284, 0.8047, 0.5104], ["Be", 0.9337, 0.2984, 0.7514], ["Be", 0.961, 0.101, 0.6374], ["Be", 0.2781, 0.7653, 0.8755], ["O", 0.3897, 0.7926, 0.9058], ["Be", 0.6069, 0.7393, 0.8416], ["Be", 0.8751, 0.4429, 0.6811], ["O", 0.8621, 0.4583, 0.8648], ["O", 0.444, 0.4414, 0.4902], ["O", 0.9857, 0.1715, 0.7619], ["Be", 0.0283, 0.5258, 0.6246], ["O", 0.6188, 0.4522, 0.7058], ["Be", 0.0098, 0.4503, 0.8663], ["O", 0.4187, 0.5229, 0.7549], ["O", 0.0761, 0.2726, 0.9572], ["O", 0.6227, 0.6044, 0.4744], ["O", 0.5578, 0.715, 0.9668], ["O", 0.81, 0.8668, 0.6609], ["O", 0.8761, 0.8592, 0.9825], ["O", 0.481, 0.0784, 0.6359], ["O", 0.1504, 0.9875, 0.5561], ["Be", 0.937, 0.4664, 0.549], ["O", 0.7815, 0.5683, 0.9443], ["O", 0.7741, 0.9737, 0.5415], ["O", 0.1281, 0.0986, 0.4756], ["O", 0.1149, 0.6044, 0.6504], ["Be", 0.7472, 0.3653, 0.8789], ["O", 0.2997, 0.2564, 0.5081], ["O", 0.7398, 0.2542, 0.5132], ["O", 0.4234, 0.0452, 0.7221], ["Be", 0.9545, 0.0844, 0.7204], ["O", 0.658, 0.1472, 0.5851], ["O", 0.859, 0.7849, 0.5819], ["Be", 0.3138, 0.5294, 0.9001], ["O", 0.6112, 0.9235, 0.6863], ["O", 0.7372, 0.7184, 0.8136], ["Be", 0.4211, 0.5975, 0.7995], ["O", 0.9705, 0.9838, 0.6133], ["O", 0.2045, 0.8816, 0.8609], ["O", 0.7978, 0.0523, 0.7866], ["Be", 0.5459, 0.3217, 0.9066], ["O", 0.1367, 0.8052, 0.7759], ["O", 0.1579, 0.8468, 0.6317], ["Be", 0.1184, 0.6159, 0.9263], ["O", 0.8759, 0.3095, 0.7059], ["Be", 0.4419, 0.3855, 0.7599], ["O", 0.8665, 0.7108, 0.8924], ["O", 0.3819, 0.2914, 0.6326], ["Be", 0.9025, 0.8424, 0.7047], ["Be", 0.4168, 0.3519, 0.8443], ["Be", 0.4815, 0.1315, 0.8581], ["Be", 0.3288, 0.9514, 0.7386], ["Be", 0.9594, 0.7996, 0.9165], ["O", 0.9523, 0.5633, 0.5848], ["Be", 0.0909, 0.8928, 0.8124], ["Be", 0.6856, 0.1737, 0.9405], ["Be", 0.3656, 0.1684, 0.7279], ["O", 0.0159, 0.5224, 0.9152], ["O", 0.3938, 0.8761, 0.9895], ["Be", 0.6427, 0.328, 0.7935], ["O", 0.6999, 0.0531, 0.962], ["O", 0.2519, 0.0726, 0.6469], ["Be", 0.8326, 0.7987, 0.8447], ["O", 0.2318, 0.9542, 0.9462], ["O", 0.7074, 0.6031, 0.5691], ["O", 0.1011, 0.4986, 0.8265], ["O", 0.9509, 0.1119, 0.8483], ["O", 0.7849, 0.4308, 0.6413], ["O", 0.1474, 0.0338, 0.8063], ["Be", 0.4569, 0.9504, 0.6095], ["O", 0.4342, 0.2964, 0.7188], ["Be", 0.2186, 0.5729, 0.8391], ["O", 0.2116, 0.6403, 0.8874], ["Be", 0.1005, 0.942, 0.601], ["Be", 0.5404, 0.5776, 0.7195], ["O", 0.5551, 0.4608, 0.6205], ["O", 0.7961, 0.0865, 0.7054], ["O", 0.0136, 0.7539, 0.6994], ["O", 0.0213, 0.41, 0.6574], ["O", 0.3047, 0.6641, 0.814], ["Be", 0.0469, 0.481, 0.7791], ["O", 0.1623, 0.2496, 0.8144], ["O", 0.8766, 0.2127, 0.635], ["O", 0.791, 0.8505, 0.7412], ["O", 0.3047, 0.4422, 0.8543], ["Be", 0.572, 0.7829, 0.5854], ["Be", 0.4752, 0.3592, 0.6014], ["O", 0.8801, 0.3732, 0.9882], ["Be", 0.1356, 0.967, 0.9026], ["O", 0.45, 0.2572, 0.879], ["Be", 0.4465, 0.9264, 0.8151], ["Be", 0.8075, 0.8389, 0.5394], ["Be", 0.2545, 0.0083, 0.8404], ["O", 0.9643, 0.4689, 0.5004], ["O", 0.6106, 0.9123, 0.5995], ["O", 0.6562, 0.24, 0.752], ["Be", 0.8248, 0.4115, 0.8138], ["O", 0.7552, 0.2398, 0.9057], ["Be", 0.8398, 0.6459, 0.5804], ["Be", 0.1783, 0.0907, 0.6911], ["Be", 0.734, 0.1268, 0.7511], ["Be", 0.6161, 0.5805, 0.6069], ["Be", 0.0985, 0.4102, 0.9303]]}, "structure_after_r2scan": {"lattice_angstrom": [[11.106, 0.0, 0.0], [0.0, 11.106, 0.0], [0.0, 0.0, 30.579]], "sites_fractional": [["Si", 0.0184, 0.0056, 0.449], ["Ge", 0.2337, 0.2205, 0.4556], ["Si", 0.0281, 0.5209, 0.458], ["Ge", 0.2318, 0.7404, 0.457], ["Si", 0.5182, 0.0002, 0.4494], ["Ge", 0.7145, 0.2239, 0.4538], ["Si", 0.513, 0.5085, 0.4521], ["Ge", 0.7255, 0.7197, 0.4488], ["Si", 0.1221, 0.3724, 0.4131], ["Ge", 0.3757, 0.1148, 0.4084], ["Si", 0.1227, 0.8692, 0.4064], ["Ge", 0.3788, 0.63, 0.4112], ["Si", 0.6176, 0.3726, 0.4073], ["Ge", 0.879, 0.1284, 0.4102], ["Si", 0.6236, 0.8694, 0.4047], ["Ge", 0.8851, 0.6163, 0.41], ["Si", 0.0024, 0.2539, 0.3643], ["Ge", 0.2459, 0.9967, 0.362], ["Si", 0.9984, 0.747, 0.3626], ["Ge", 0.2483, 0.4989, 0.3657], ["Si", 0.497, 0.246, 0.363], ["Ge", 0.7513, 0.0003, 0.3631], ["Si", 0.4987, 0.748, 0.362], ["Ge", 0.7487, 0.4971, 0.3636], ["Si", 0.1223, 0.125, 0.3178], ["Ge", 0.3778, 0.375, 0.3178], ["Si", 0.1223, 0.625, 0.3178], ["Ge", 0.3778, 0.875, 0.3178], ["Si", 0.6223, 0.125, 0.3178], ["Ge", 0.8778, 0.375, 0.3178], ["Si", 0.6223, 0.625, 0.3178], ["Ge", 0.8778, 0.875, 0.3178], ["Si", 0.0027, 0.0, 0.2724], ["Ge", 0.2472, 0.25, 0.2724], ["Si", 0.0027, 0.5, 0.2724], ["Ge", 0.2472, 0.75, 0.2724], ["Si", 0.5027, 0.0, 0.2724], ["Ge", 0.7472, 0.25, 0.2724], ["Si", 0.5027, 0.5, 0.2724], ["Ge", 0.7472, 0.75, 0.2724], ["Si", 0.1223, 0.375, 0.227], ["Ge", 0.3778, 0.125, 0.227], ["Si", 0.1223, 0.875, 0.227], ["Ge", 0.3778, 0.625, 0.227], ["Si", 0.6223, 0.375, 0.227], ["Ge", 0.8778, 0.125, 0.227], ["Si", 0.6223, 0.875, 0.227], ["Ge", 0.8778, 0.625, 0.227], ["Si", 0.0027, 0.25, 0.1816], ["Ge", 0.2472, 0.0, 0.1816], ["Si", 0.0027, 0.75, 0.1816], ["Ge", 0.2472, 0.5, 0.1816], ["Si", 0.5027, 0.25, 0.1816], ["Ge", 0.7472, 0.0, 0.1816], ["Si", 0.5027, 0.75, 0.1816], ["Ge", 0.7472, 0.5, 0.1816], ["Si", 0.1223, 0.125, 0.1362], ["Ge", 0.3778, 0.375, 0.1362], ["Si", 0.1223, 0.625, 0.1362], ["Ge", 0.3778, 0.875, 0.1362], ["Si", 0.6223, 0.125, 0.1362], ["Ge", 0.8778, 0.375, 0.1362], ["Si", 0.6223, 0.625, 0.1362], ["Ge", 0.8778, 0.875, 0.1362], ["Si", 0.0018, 0.0039, 0.0913], ["Ge", 0.249, 0.2464, 0.0902], ["Si", 0.0025, 0.5041, 0.0921], ["Ge", 0.2447, 0.7464, 0.0908], ["Si", 0.5017, 0.004, 0.0907], ["Ge", 0.7478, 0.2492, 0.088], ["Si", 0.5012, 0.5036, 0.0902], ["Ge", 0.7494, 0.7463, 0.0917], ["Si", 0.1199, 0.377, 0.0488], ["Ge", 0.3831, 0.1302, 0.0413], ["Si", 0.1137, 0.8716, 0.0472], ["Ge", 0.3764, 0.6278, 0.0437], ["Si", 0.6213, 0.3833, 0.0434], ["Ge", 0.8864, 0.1251, 0.0421], ["Si", 0.6268, 0.877, 0.0496], ["Ge", 0.8834, 0.6278, 0.0449], ["Si", 0.9819, 0.285, 0.0017], ["Ge", 0.255, 0.9799, 0.0039], ["Si", 0.9795, 0.772, 0.999], ["Ge", 0.2627, 0.4748, 0.0011], ["Si", 0.4837, 0.2821, 0.9982], ["Ge", 0.7665, 0.9776, 0.002], ["Si", 0.4904, 0.7753, 0.0059], ["Ge", 0.7687, 0.4943, 0.9976], ["O", 0.9498, 0.1353, 0.5307], ["O", 0.3415, 0.864, 0.7774], ["Be", 0.1292, 0.1555, 0.7748], ["O", 0.422, 0.5609, 0.9087], ["Be", 0.9622, 0.6126, 0.7151], ["Be", 0.6472, 0.8464, 0.6449], ["O", 0.3745, 0.9112, 0.5665], ["O", 0.1945, 0.4946, 0.947], ["O", 0.7576, 0.9127, 0.8662], ["O", 0.7494, 0.7464, 0.5051], ["O", 0.4728, 0.336, 0.8015], ["Be", 0.0785, 0.8587, 0.7303], ["O", 0.3712, 0.3659, 0.9839], ["Be", 0.635, 0.9557, 0.851], ["Be", 0.5712, 0.2916, 0.7099], ["O", 0.9572, 0.9436, 0.7311], ["O", 0.132, 0.1019, 0.8881], ["Be", 0.0895, 0.2149, 0.91], ["Be", 0.4756, 0.6912, 0.9193], ["Be", 0.7228, 0.9422, 0.6993], ["Be", 0.8624, 0.2412, 0.5343], ["Be", 0.2432, 0.7679, 0.786], ["Be", 0.6663, 0.0083, 0.571], ["O", 0.5959, 0.0886, 0.8572], ["O", 0.2089, 0.1604, 0.7317], ["Be", 0.4258, 0.8347, 0.524], ["O", 0.6035, 0.1117, 0.4649], ["Be", 0.2517, 0.9034, 0.5443], ["Be", 0.1579, 0.3578, 0.841], ["Be", 0.8334, 0.3323, 0.6104], ["O", 0.8826, 0.3434, 0.5651], ["O", 0.2545, 0.4472, 0.6873], ["O", 0.7232, 0.2849, 0.8276], ["Be", 0.2421, 0.9168, 0.6567], ["Be", 0.0788, 0.078, 0.526], ["O", 0.496, 0.2996, 0.5536], ["Be", 0.1178, 0.4899, 0.6855], ["Be", 0.3316, 0.5451, 0.7083], ["Be", 0.6181, 0.2339, 0.5467], ["O", 0.52, 0.7333, 0.5395], ["O", 0.9212, 0.8705, 0.8168], ["O", 0.1922, 0.9266, 0.7077], ["Be", 0.8919, 0.9705, 0.8638], ["Be", 0.5359, 0.545, 0.8778], ["O", 0.1266, 0.6228, 0.4711], ["O", 0.5419, 0.8643, 0.8306], ["Be", 0.963, 0.2697, 0.6692], ["Be", 0.5773, 0.154, 0.6277], ["O", 0.6954, 0.4625, 0.7837], ["O", 0.5982, 0.4202, 0.8865], ["O", 0.9458, 0.9383, 0.4877], ["Be", 0.7674, 0.2069, 0.6765], ["Be", 0.6352, 0.4055, 0.6531], ["O", 0.5166, 0.6008, 0.8232], ["Be", 0.8822, 0.1198, 0.8014], ["O", 0.6015, 0.6801, 0.8887], ["O", 0.6232, 0.6399, 0.7439], ["Be", 0.0851, 0.733, 0.6554], ["Be", 0.4684, 0.9772, 0.6805], ["Be", 0.7034, 0.177, 0.8598], ["O", 0.0632, 0.5285, 0.7333], ["O", 0.0196, 0.1319, 0.6789], ["O", 0.9797, 0.9187, 0.902], ["O", 0.0784, 0.3371, 0.8847], ["Be", 0.862, 0.5574, 0.9038], ["O", 0.5525, 0.2469, 0.953], ["O", 0.4178, 0.6381, 0.6895], ["Be", 0.8786, 0.0206, 0.5204], ["Be", 0.4477, 0.7388, 0.6584], ["Be", 0.0708, 0.1292, 0.8414], ["O", 0.8364, 0.551, 0.71], ["Be", 0.8691, 0.8739, 0.6167], ["Be", 0.7109, 0.5156, 0.733], ["O", 0.9177, 0.391, 0.7837], ["Be", 0.6366, 0.6618, 0.5253], ["Be", 0.3369, 0.3434, 0.6752], ["Be", 0.6983, 0.7459, 0.7624], ["Be", 0.3424, 0.145, 0.6324], ["O", 0.0365, 0.7244, 0.9524], ["O", 0.5662, 0.7095, 0.6289], ["O", 0.4719, 0.9227, 0.4884], ["O", 0.3874, 0.8686, 0.6527], ["O", 0.6268, 0.2452, 0.6631], ["Be", 0.3343, 0.8762, 0.9403], ["Be", 0.8529, 0.9232, 0.7735], ["Be", 0.7132, 0.6757, 0.9175], ["Be", 0.6366, 0.5857, 0.7955], ["O", 0.3695, 0.0339, 0.8367], ["Be", 0.4063, 0.3281, 0.5156], ["O", 0.2767, 0.8024, 0.5078], ["Be", 0.9125, 0.293, 0.7505], ["Be", 0.9457, 0.0961, 0.6363], ["Be", 0.2553, 0.7662, 0.88], ["O", 0.3717, 0.7883, 0.907], ["Be", 0.5854, 0.7326, 0.8402], ["Be", 0.8564, 0.4376, 0.6798], ["O", 0.8403, 0.4548, 0.8641], ["O", 0.4392, 0.4368, 0.4877], ["O", 0.9625, 0.1659, 0.761], ["Be", 0.0146, 0.5197, 0.6234], ["O", 0.6019, 0.4455, 0.7035], ["Be", 0.9879, 0.4467, 0.8659], ["O", 0.4037, 0.512, 0.7519], ["O", 0.0633, 0.2696, 0.9574], ["O", 0.6184, 0.6008, 0.4723], ["O", 0.5505, 0.7164, 0.9642], ["O", 0.7941, 0.8627, 0.6592], ["O", 0.8668, 0.8543, 0.9803], ["O", 0.4647, 0.0725, 0.6342], ["O", 0.1391, 0.9813, 0.5546], ["Be", 0.9286, 0.4616, 0.5473], ["O", 0.7613, 0.5605, 0.9443], ["O", 0.7658, 0.9693, 0.5401], ["O", 0.1226, 0.0949, 0.4743], ["O", 0.1001, 0.5982, 0.6494], ["Be", 0.7265, 0.3614, 0.8781], ["O", 0.2916, 0.2543, 0.5068], ["O", 0.7317, 0.2492, 0.5121], ["O", 0.4044, 0.0359, 0.7211], ["Be", 0.9349, 0.0787, 0.7198], ["O", 0.6439, 0.1404, 0.5833], ["O", 0.8498, 0.7798, 0.581], ["Be", 0.2945, 0.5248, 0.899], ["O", 0.5939, 0.9174, 0.6847], ["O", 0.7164, 0.7122, 0.8123], ["Be", 0.3993, 0.5866, 0.7966], ["O", 0.9572, 0.9798, 0.6119], ["O", 0.1875, 0.8794, 0.8632], ["O", 0.7753, 0.0452, 0.7846], ["Be", 0.5252, 0.3141, 0.906], ["O", 0.114, 0.7999, 0.7749], ["O", 0.1423, 0.8396, 0.6298], ["Be", 0.1004, 0.6135, 0.9249], ["O", 0.857, 0.3044, 0.7045], ["Be", 0.4209, 0.3747, 0.7583], ["O", 0.843, 0.7081, 0.8938], ["O", 0.3656, 0.2855, 0.6301], ["Be", 0.8836, 0.8361, 0.7035], ["Be", 0.3946, 0.3429, 0.8437], ["Be", 0.4602, 0.124, 0.8573], ["Be", 0.3086, 0.9429, 0.7378], ["Be", 0.9338, 0.7995, 0.9185], ["O", 0.9401, 0.5581, 0.5834], ["Be", 0.0628, 0.8896, 0.8091], ["Be", 0.6718, 0.17, 0.9402], ["Be", 0.3479, 0.1596, 0.7275], ["O", 0.9968, 0.5206, 0.9142], ["O", 0.3859, 0.8751, 0.9891], ["Be", 0.6211, 0.3197, 0.7924], ["O", 0.6923, 0.0479, 0.96], ["O", 0.2348, 0.0673, 0.646], ["Be", 0.8094, 0.7929, 0.8446], ["O", 0.2197, 0.9548, 0.9469], ["O", 0.695, 0.6005, 0.5682], ["O", 0.0788, 0.4936, 0.8259], ["O", 0.9274, 0.1053, 0.847], ["O", 0.7692, 0.4254, 0.6391], ["O", 0.1251, 0.0266, 0.8062], ["Be", 0.4423, 0.945, 0.6082], ["O", 0.4155, 0.2871, 0.7165], ["Be", 0.1972, 0.568, 0.8372], ["O", 0.1939, 0.637, 0.8853], ["Be", 0.0866, 0.9364, 0.5993], ["Be", 0.5211, 0.5699, 0.7177], ["O", 0.54, 0.4564, 0.6184], ["O", 0.777, 0.0813, 0.7036], ["O", 0.9948, 0.7474, 0.6976], ["O", 0.004, 0.4042, 0.6562], ["O", 0.279, 0.6476, 0.8072], ["Be", 0.0261, 0.4756, 0.7785], ["O", 0.1405, 0.2433, 0.8141], ["O", 0.8609, 0.2076, 0.6335], ["O", 0.771, 0.8431, 0.7395], ["O", 0.284, 0.4347, 0.8536], ["Be", 0.5583, 0.778, 0.5835], ["Be", 0.4607, 0.3541, 0.5995], ["O", 0.8716, 0.3718, 0.9872], ["Be", 0.1155, 0.9632, 0.9023], ["O", 0.4289, 0.249, 0.8786], ["Be", 0.425, 0.9194, 0.8137], ["Be", 0.7992, 0.8345, 0.5386], ["Be", 0.2342, 0.9999, 0.8396], ["O", 0.959, 0.4665, 0.4989], ["O", 0.5989, 0.9069, 0.5978], ["O", 0.6355, 0.2333, 0.7502], ["Be", 0.8033, 0.4063, 0.8129], ["O", 0.7372, 0.2361, 0.9043], ["Be", 0.828, 0.6411, 0.5794], ["Be", 0.1601, 0.0851, 0.6903], ["Be", 0.7128, 0.1203, 0.7493], ["Be", 0.6019, 0.5759, 0.6054], ["Be", 0.08, 0.4078, 0.9298]]}, "definitions": "The barrier for holes is the channel's valence edge less the insulator's, and that for electrons is the insulator's conduction edge less the channel's. By our own rule, the glass's valence edge passes over one filled level for every 20 anions, which in oxides usually puts it 0.2 to 0.7 eV under the highest, and with nitrogen can put it further. Its conduction edge passes over up to as many empty levels that are spread over fewer than ten atoms.", "run_times": ["r²SCAN and HSE06 on the channel's crystal in our DFT code (8 atoms): 40 s on 16 vCPUs (AMD EPYC).", "melt, quench and vibrations of the glass with PET-MAD, 6 runs (152 atoms): 3,662 to 5,825 s each on 4 vCPUs (AMD EPYC).", "r²SCAN relaxation of the glass in our DFT code, 6 runs (152 atoms): 61 to 230 s each on 16 vCPUs (AMD EPYC, Intel Xeon).", "levels of the glass in our DFT code, once with HSE06 and twice with dielectric-dependent PBE0, 6 runs (152 atoms): 126 to 235 s each on 16 vCPUs (AMD EPYC, Intel Xeon).", "melt and quench of the insulator on the channel with PET-MAD, 10 runs (280 atoms): 759 to 4,358 s each on 16 vCPUs (AMD EPYC, Intel Xeon).", "r²SCAN relaxation of the stack in our DFT code, 10 runs (280 atoms): 106 to 469 s each on 16 vCPUs (AMD EPYC, Intel Xeon)."]}